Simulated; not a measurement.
{"formula": "Mg4PtBi", "space_group": "C2/c", "property": "relaxed structure and formation energy", "method": {"name": "r²SCAN", "program": "our DFT code", "known_error": "On alloys and other crystals with few anions or none in our tests, it missed measured formation enthalpies by 0.05 eV per atom and volumes by 1.5% on average. Its competing phases and elements may have used any of our builds. Put on one zero, their energies agreed within 0.13 meV per atom in nine of ten, but about one magnetic run in fifty ended in another state."}, "notes": ["The values with spin–orbit coupling rest on a further run, with no atom moved. All the others leave it out. In our tests on six compounds, our DFT code and VASP differed by 0.01 eV per atom on average in the coupling's effect on the formation energy.", "The hull is built from a list of measured and predicted phases of these elements, in the same method. Most of those were relaxed by a learned potential and then loosely by DFT, which in a few left the potential's cell as it was.", "In our tests the cohesive energies of 22 transition metals missed by 0.4 eV per atom on average, and a compound carries its elements' errors in proportion.", "Without spin–orbit coupling, which lowers free atoms of Tl, Pb, Bi and Po, the cohesive energy is too high.", "The states at the Fermi level are averaged over about 0.1 eV.", "A label such as Mg1 counts that element's sites, in the structure's order.", "The formation energy is relative to hcp Mg, fcc Pt and rhombohedral Bi.", "Our list of phases has no other structure of this formula, so none was compared."], "values": {"formation_energy_eV_per_atom": -0.448, "energy_above_hull_meV_per_atom": 78, "cohesive_energy_eV_per_atom": 2.92, "band_gap_eV": 0.0, "states_at_fermi_level_per_eV_per_atom": 0.33, "unenhanced_sommerfeld_coefficient_mJ_per_K2_per_mol_of_atoms": 0.77, "density_g_per_cm3": 6.01, "volume_Å3_per_atom": 23.08, "magnetic_order": "none", "formation_energy_with_spin_orbit_eV_per_atom": -0.43, "band_gap_with_spin_orbit_eV": 0.0, "states_at_fermi_level_with_spin_orbit_per_eV_per_atom": 0.31, "dimensions_of_bonding": 3, "is_polar": false, "nearest_neighbours_Å": {"Mg–Pt": 2.64, "Mg–Bi": 3.01}, "neighbours": {"Mg1": "2 Pt at 2.64 and 2.68 Å (64° apart), 2 Bi at 3.01 and 3.08 Å and 7 Mg at 3.20 to 3.33 Å", "Mg2": "2 Pt at 2.70 and 2.71 Å (62° apart), 3 Bi (1 at 3.19, 1 at 3.20 and 1 at 3.62 Å) and 7 Mg at 3.20 to 3.52 Å", "Pt": "8 Mg at 2.64 to 2.71 Å and 2 Pt at 2.80 Å", "Bi": "10 Mg (8 at 3.01 to 3.20 and 2 at 3.62 Å)"}, "lowest_mixture_of_other_formulas": [{"formula": "Mg3Bi2", "space_group": "Ia-3", "share_of_atoms": 0.417, "formation_energy_eV_per_atom": -0.324, "structure_is_from": "the Materials Project"}, {"formula": "Mg3Pt", "space_group": "P6_3cm", "share_of_atoms": 0.333, "formation_energy_eV_per_atom": -0.62, "structure_is_from": "the Materials Project"}, {"formula": "Mg2Pt", "space_group": "I4/mcm", "share_of_atoms": 0.25, "formation_energy_eV_per_atom": -0.739, "structure_is_from": "the Materials Project"}], "energy_above_that_mixture_meV_per_atom": 78}, "structure": {"cell": {"a": 8.069, "b": 12.751, "c": 5.604, "beta": 106.13}, "sites": [["Mg", "8f", 0.1069, 0.1648, 0.0442], ["Mg", "8f", 0.2247, 0.4292, 0.386], ["Pt", "4e", 0, 0.0015, 0.25], ["Bi", "4e", 0, 0.6374, 0.25]], "relaxed_in": "r²SCAN", "before_relaxation": {"source": "a calculated one from the Alexandria database", "space_group": "C2/c", "cell": {"a": 8.253, "b": 12.657, "c": 5.626, "beta": 109.38}, "sites": [["Mg", "8f", 0.1054, 0.1695, 0.0565], ["Mg", "8f", 0.2263, 0.4203, 0.3672], ["Pt", "4e", 0, 0.0007, 0.25], ["Bi", "4e", 0, 0.6298, 0.25]]}}, "notes_on_the_results": {"notes": ["DFT reaches this structure both by itself and after a learned potential has taken the relaxation's first steps. No distortion of lower symmetry was looked for, except any that an order of spins or orbitals brings, so the crystal may be unstable against one.", "No moments survive from a start with parallel spins."]}, "run_times": {"relaxation_and_ground_state": ["The learned potential PET-MAD, first guess at the structure, which DFT may not use (12 atoms): 23 s on 4 vCPUs (AMD EPYC).", "Our DFT code, r²SCAN single point, 3 runs (12 atoms): from 14 s (135 k-points, light settings) to 24 s (36 k-points, spin-polarised) on 4 vCPUs (AMD EPYC), summing to 62 s.", "Our DFT code, r²SCAN single point, 2 runs (12 atoms): 11 s (135 k-points, spin-polarised, light settings) and 13 s (360 k-points) on 16 vCPUs (AMD EPYC).", "Our DFT code, r²SCAN relaxation, 3 runs (12 atoms): from 8 s (60 k-points, 4 steps) to 22 s (175 k-points, 9 steps) on 16 vCPUs (AMD EPYC), summing to 40 s.", "Our DFT code, r²SCAN single point with band energies (12 atoms, 200 k-points, bands at 222 k-points): 16 s on 16 vCPUs (AMD EPYC).", "Our DFT code, r²SCAN single point with density of states (12 atoms, 80 k-points, 640-point k-mesh for the density of states): 11 s on 16 vCPUs (AMD EPYC).", "Our DFT code, r²SCAN+SOC single point with density of states (12 atoms, 80 k-points, 640-point k-mesh for the density of states): 39 s on 16 vCPUs (AMD EPYC).", "Together these used 40 vCPU-minutes."]}}